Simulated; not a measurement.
{"formula": "MoSeS", "space_group": "R3m", "property": "point defect", "of": {"defect": "F on Se's site"}, "method": {"name": "DD-RSH-CAM supercell at one k-point, with the atoms held where r²SCAN+rVV10 left them after a search in PBEsol, and corrected for its size", "program": "VASP 6.6.1, with our DFT code for the band gap and the permittivities, and pydefect 0.10.1 for the correction", "known_error": "Seventeen donors' levels were 0.19 eV from measured ones on average, but the six deeper than 0.1 eV were 0.4 off and the worst 1.7."}, "notes": ["Charges from +1 to −1 were calculated, in a supercell of 48 atoms whose images lie 9.8 Å apart. There, at one mean-value k-point, away from Γ, VASP relaxed nine defect structures with PBEsol, and then, with r²SCAN+rVV10, the best at each charge that the defect held. A relaxation stops, often at its first step in the second functional, once it is predicted to gain under 4 meV more in the first or 8 meV in the second, and that gain is counted. One that runs out of steps may have up to 50 meV left. The size correction (after Kumagai and Oba) uses a static permittivity of 6.6 to 16.0 by axis.", "VASP then ran DD-RSH-CAM on four of the defect's structures and on the perfect cell, with the atoms held. Those are the states that were stable in r²SCAN or might become so, and the hybrid hasn't tested any other charge. The valence-band top is the perfect cell's highest level, moved by r²SCAN's step from its k-point to the true top, and the gap of 1.3 eV is DD-RSH-CAM's by our DFT code. DD-RSH-CAM's share of exact exchange falls from 100% at short range to 8% at long range, which is the inverse of the crystal's electronic permittivity, and is half way between at 0.4 Å. Where a band edge is made of d levels whose shell isn't full, DD-RSH-CAM's gap can be far too wide: by 1 to 3 eV in the monoxides from MnO to NiO (Liu et al., 2020, J. Phys.: Condens. Matter 32, 015502). In our tests it is 0.7 eV too wide in TiO₂, whose shell is empty, and in LiCoO₂, whose cobalt has no moment, it is 6.5 eV where HSE06 gives 4.2.", "Only the nearest neighbours are listed, so longer bonds may be left out."], "caution": "Some of these results are doubtful; see the notes after them.", "structure": {"cell": {"a": 3.24, "c": 19.014}, "sites": [["Mo", "3a", 0, 0, 0], ["Se", "3a", 0, 0, 0.4223], ["S", "3a", 0, 0, 0.2534]], "relaxed_in": "r²SCAN+rVV10", "starting_structure": "a calculated one from the Open Quantum Materials Database"}, "values": {"host_band_gap_eV": 1.34, "stable_charges": [1, 0, -1], "transition_levels": [{"charges": "+1/0", "above_valence_band_eV": 0.55, "below_conduction_band_eV": 0.79}, {"charges": "0/-1", "above_valence_band_eV": 1.29, "below_conduction_band_eV": 0.05}]}, "ground_state": {"method": "r²SCAN+rVV10", "program": "our DFT code", "energy_above_hull_meV_per_atom": 7, "magnetic_order": "none"}, "notes_on_the_results": {"notes": ["As the Fermi level rises through the gap, the defect's charge goes from +1 to 0, then −1. (+1/0) lies 0.55 eV above the valence-band top and 0.79 eV below the conduction-band bottom. (0/−1) lies 1.29 eV above the valence-band top and 0.05 eV below the conduction-band bottom.", "Counting from the valence-band top, the study from r²SCAN+rVV10's energies, in HSE06's gap of 1.4 eV, has (+1/0) at 0.66 eV; (0/−1) at 1.17 eV. That puts (+1/0) 0.71 eV and (0/−1) 0.20 eV below HSE06's conduction-band bottom.", "At a charge of +1, it has 3 Mo at 2.21 Å, where Se had 3 Mo at 2.52 Å, and lies 0.5 Å off the site. At a charge of 0, with one unpaired electron and 66% of the atoms' spin on one Mo, it has 3 Mo at 2.16 to 2.64 Å, where Se had 3 Mo at 2.52 Å, and lies 0.5 Å off the site. At a charge of −1, it has 2 Mo at 2.17 Å, where Se had 3 Mo at 2.52 Å (of which 1 Mo is now 2.92 Å away), and lies 0.5 Å off the site.", "The level (0/−1) lies so near the conduction-band bottom that the charge −1 may not be stable.", "The remaining notes are on the crystal's structure and ground state.", "At its size, the gap in r²SCAN+rVV10 is typically 20 to 40% too narrow, by our tests, and can be under half the real one."]}, "run_times": {"this_property": ["Our DFT code, r²SCAN DFPT permittivity and Born charges with their ground state (3 atoms, 338 k-points, further k-points of its own for the field's response): 17 s on 4 vCPUs (AMD EPYC).", "Our DFT code, RPA@r²SCAN dielectric matrix at one q-point with its ground state (3 atoms, 16 k-points, 517 empty bands, 150 eV screening cutoff): 5 s on 4 vCPUs (AMD EPYC).", "Our DFT code, DD-RSH-CAM single point, 2 runs (3 atoms, 432 k-points): 21 to 23 s each on 16 vCPUs (AMD EPYC).", "Our DFT code, DD-RSH-CAM's screened stand-in single point with band energies (3 atoms, 432 k-points, bands at 4 k-points): 53 s on 16 vCPUs (AMD EPYC).", "Our DFT code, r²SCAN single point, 2 runs (3 atoms): 4 s (196 k-points) and 4 s (722 k-points) on 4 vCPUs (AMD EPYC).", "Our DFT code, r²SCAN single point with band energies, 3 runs (3 atoms): from 3 s (196 k-points, bands at 37 k-points) to 7 s (432 k-points, bands at 4 k-points) on 4 vCPUs (AMD EPYC), summing to 15 s.", "Our DFT code, HSE06 single point with band energies (3 atoms, 432 k-points, bands at 3 k-points): 31 s on 16 vCPUs (AMD EPYC).", "Our DFT code, r²SCAN DFPT Γ-point phonons, permittivity and Born charges with their ground state (3 atoms, 338 k-points, further k-points of its own for the field's response): 37 s on 4 vCPUs (AMD EPYC).", "pydefect, finite-size charge corrections, 13 runs: 2 to 3 s each on 4 vCPUs, summing to 33 s.", "Its runs, timed or not, include those on the perfect crystal, and the semilocal search for the defect's structures."]}}